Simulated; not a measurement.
{"formula": "TlGeVCl6", "space_group": "P312", "property": "magnetic ground state among collinear orders", "method": {"name": "r²SCAN+U+rVV10 (U = 1 eV on V)", "program": "dft", "known_error": "On oxides and halides with a U in our tests, it told rightly whether a magnet has a net moment or is an antiferromagnet in 158 of 184, missed measured ordered moments by 0.3 μB on average, and gave an order to 10 of 11 that really have none. Its competing phases and elements may have used any of our builds. Put on one zero, their energies agreed within 0.13 meV per atom in nine of ten, but about one magnetic run in fifty ended in another state."}, "notes": ["The moments are spins alone, and a site's is that within a sphere whose radius is about 0.4 of its atom's shortest bond.", "The values with spin–orbit coupling rest on a further run, with no atom moved and the spins started along c. All the others leave it out.", "In our tests on five chlorides and bromides, the gap in r²SCAN with a U was up to 1.5 eV too narrow."], "caution": "Some of these results are doubtful; see the notes after them.", "values": {"magnetic_order": "ferromagnetic", "kind_of_order_is_decided_in_this_method": false, "net_moment_μB_per_formula_unit": 2.0, "magnetisation_T": 0.092, "site_moments_μB": {"V": 1.79}, "with_spin_orbit": {"sizes_of_spin_moments_μB": {"V": 1.79}, "net_spin_moment_μB_per_formula_unit": 2.0}, "without_it_on_the_same_k_points": {"sizes_of_spin_moments_μB": {"V": 1.79}, "net_spin_moment_μB_per_formula_unit": 2.0}, "list_of_orders": [{"order": "parallel spins", "energy_meV_per_magnetic_atom": 0}, {"order": "spins opposed in none of the V–V pairs at 6.57 Å and all at 6.79 Å", "energy_meV_per_magnetic_atom": 0.1}, {"order": "spins opposed in 2/3 of the V–V pairs at 6.57 Å and all at 6.79 Å", "energy_meV_per_magnetic_atom": 4.7}, {"order": "spins opposed in 2/3 of the V–V pairs at 6.57 Å and half at 6.79 Å", "energy_meV_per_magnetic_atom": 4.8}]}, "structure": {"cell": {"a": 6.575, "c": 6.787}, "sites": [["Tl", "1a", 0, 0, 0], ["Ge", "1d", "1/3", "2/3", 0.5], ["V", "1f", "2/3", "1/3", 0.5], ["Cl", "6l", 0.3798, 0.0271, 0.7054]], "relaxed_in": "r²SCAN+U+rVV10 (U = 1 eV on V)", "starting_structure": "a calculated one from the Alexandria database"}, "ground_state": {"method": "r²SCAN+U+rVV10", "program": "dft", "energy_above_hull_meV_per_atom": 74}, "notes_on_the_results": {"notes": ["By their coarse meshes of k-points, the list's energies can be several meV off.", "The magnetic order is undecided, since the lowest states are too close to rank with confidence. One of them has opposed spins and no net moment, and the values are for another.", "This is the lowest state found from six collinear starts. The list's distances and energies, per V, are from rougher runs with fewer k-points, on the structure relaxed from parallel spins. With the full k-points, and relaxed only where that promised a gain, the best other state lies 0.1 meV per V higher. The gap depends on the order: in r²SCAN+U+rVV10 and on the same k-points, another state, with opposed spins and no net moment, has a gap that is 0.09 eV wider. The list leaves out further states, from +4.8 up.", "The electrons with a U may settle in several states, and this is the lowest that a search found in this cell."]}}